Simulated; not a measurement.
{"formula": "Ca4PdN2", "space_group": "Cmcm", "property": "point defect", "of": {"defect": "O on N's site"}, "method": {"name": "HSE06 supercell at one k-point, with the atoms held where r²SCAN left them after a search in PBEsol, and corrected for its size", "program": "VASP 6.6.1, with our DFT code for the band gap and the permittivities, our DFT code for the step to the valence-band top, and pydefect 0.10.1 for the correction", "known_error": "Twenty donors' levels were 0.13 eV from measured ones on average, but the eight deeper than 0.1 eV were 0.3 off and the worst 1.2. Any check of this hybrid's levels against measurement, here or in the notes, used r²SCAN's step from the supercell's highest filled level to the valence-band top. None was repeated with the hybrid's own step, which is used here. That step is calculated in our DFT code, and is taken to be the same in VASP."}, "notes": ["Charges from +1 to −1 were calculated, in a supercell of 70 atoms whose images lie 11.0 Å apart. There, at one mean-value k-point, away from Γ, VASP relaxed ten defect structures with PBEsol, and then, with r²SCAN, the best at each charge that the defect held. A relaxation stops, often at its first step in the second functional, once it is predicted to gain under 4 meV more in the first or 8 meV in the second, and that gain is counted. One that runs out of steps may have up to 50 meV left. The size correction (after Kumagai and Oba) uses a static permittivity of 20 to 34 by axis.", "Only the nearest neighbours are listed, so longer bonds may be left out."], "caution": "Some of these results are doubtful; see the notes after them.", "structure": {"cell": {"a": 3.675, "b": 12.082, "c": 12.311}, "sites": [["Ca", "4a", 0, 0, 0], ["Ca", "4c", 0, 0.4398, 0.25], ["Ca", "8f", 0, 0.2617, 0.5999], ["Pd", "4c", 0, 0.1223, 0.25], ["N", "8f", 0, 0.3637, 0.0697]], "relaxed_in": "r²SCAN", "starting_structure": "a calculated one from the Alexandria database"}, "values": {"host_band_gap_eV": 0.76, "stable_charges": [1, 0], "further_charges_may_be_stable": true, "transition_levels": [{"charges": "+1/0", "above_valence_band_eV": null, "below_conduction_band_eV": null}]}, "ground_state": {"method": "r²SCAN", "program": "our DFT code", "energy_above_hull_meV_per_atom": 66, "magnetic_order": "none"}, "notes_on_the_results": {"notes": ["VASP then ran HSE06 on two of the defect's structures and on the perfect cell, with the atoms held. Those are the states that were stable in r²SCAN or might become so, and the hybrid hasn't tested any other charge. The valence-band top is the perfect cell's highest level, moved by HSE06's own step from its k-point to the true top, and the gap of 0.8 eV is HSE06's by our DFT code. The step from the perfect cell's highest filled level to the valence-band top is 0.12 eV, by two HSE06 runs in our DFT code on r²SCAN's structures: the perfect supercell at its one k-point, and the crystal's own cell on a k-mesh. Having only one k-point shifts that level, usually downwards through the exact exchange, and counting the step from it cancels that error.", "As the Fermi level rises through the gap, the defect's charge goes from +1 to 0. (+1/0) isn't settled: at a charge of 0, the search for a trapped electron found only one that is spread over many atoms, whose depth this method can't give. It isn't known whether the defect can turn negative.", "Counting from the valence-band top, the study from r²SCAN's energies, in the same gap, has (+1/0) not settled.", "At a charge of +1, it has 6 Ca at 2.38 to 2.74 Å, where N had 6 Ca at 2.40 to 2.61 Å.", "In HSE06 some of the charge is in a band at a charge of 0, so that state is left out.", "At a charge of −1 the extra electrons spread widely from each of the search's usual starting structures that settled in PBEsol, whose conduction band lies too low. So four distorted starting structures were relaxed again at a k-point where that band lies 0.28 eV higher. None gave a settled structure with those electrons localised in the gap. A DX centre isn't ruled out.", "These further numbers aren't settled. A state at a charge of 0 isn't counted, since some of the charge is in a band. If it is counted, then by HSE06's own states, at +1 and 0, (+1/0) lies 0.16 eV below the conduction-band bottom. The energy of so spread an electron depends on the cell. At its one k-point, the perfect crystal's lowest empty level lies 0.19 eV above the conduction-band bottom, and the electron gains up to 0.10 eV by exchange with itself.", "The remaining notes are on the crystal's structure and ground state.", "At its size, the gap in r²SCAN is typically 20 to 40% too narrow, by our tests, and can be under half the real one."]}, "run_times": {"this_property": ["Our DFT code, r²SCAN single point (14 atoms, 40 k-points): 12 s on 4 vCPUs (Intel Xeon).", "Our DFT code, HSE06 single point with band energies (14 atoms, 96 k-points, bands at 3 k-points): 3.8 min on 16 vCPUs (AMD EPYC).", "Our DFT code, HSE06 single point (14 atoms, 96 k-points): 2.5 min on 16 vCPUs (Intel Xeon).", "Our DFT code, r²SCAN single point with band energies (14 atoms, 96 k-points, bands at 4 k-points): 19 s on 4 vCPUs (Intel Xeon).", "Our DFT code, r²SCAN DFPT Γ-point phonons, permittivity and Born charges with their ground state (14 atoms, 80 k-points, 270-point k-mesh for the density and further k-points of its own for the field's response): 3.0 min on 16 vCPUs (Intel Xeon).", "pydefect, finite-size charge corrections, 10 runs: 2 to 4 s each on 4 vCPUs, summing to 23 s.", "Our DFT code, HSE06 single point of the perfect supercell for the step to the valence-band top (70 atoms, 1 k-point): 69 s on 16 vCPUs (Intel Xeon).", "Our DFT code, HSE06 single point with band edges for the step to the valence-band top (14 atoms, 56 k-points): 88 s on 16 vCPUs (Intel Xeon).", "Its runs, timed or not, include those on the perfect crystal, and the semilocal search for the defect's structures."]}}